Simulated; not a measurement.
{"formula": "Li2CrSnF6", "space_group": "P1", "property": "orbital make-up of the electronic states", "method": {"name": "r²SCAN+U (U = 1 eV on Cr), with Löwdin's projections of the states", "program": "our DFT code", "known_error": "In our tests on eleven compounds of Cr to Ni, VASP's U, which acts on other orbitals than our DFT code's, gave the d states 1 to 9 points more of the valence edge, in one made the lowest empty state another band's, and moved the d states' centre up by up to 0.4 eV and the anion's p down by up to 0.6 in the five where those were compared, while another choice of orbitals often changes a share by 10 to 60% of itself."}, "notes": ["Our DFT code projects the states on free atoms' orbitals, made orthogonal by Löwdin's method, and our own script averages over energy, so counts and shares are approximate.", "A shell's centre is the mean energy of the middle 80% of its filled states, over all its element's atoms, and its marks are the means around their 10% and 90% points. Its count includes its share of the bonds, so a formally empty shell has one too.", "What a shell has below the lowest energy that is counted, as in the 2s bands of N, O and F, is left out, so its count can be short.", "Energies are from the valence-band top, and states are counted down to −12 eV, or −17 for Sn 5s. A shell may have gaps between its marks, so its centre is a mean and needn't be a level. Weight in a distant band can pull a mark far out, and the centre too.", "The U lowers the filled states of the shell that it acts on and raises the empty ones, so these figures depend on its size.", "The shares of the highest filled and the lowest empty state are means over any states that are degenerate with them. Those within 0.3 eV can differ, since a flatter band nearby can outweigh that state.", "The rest of the states lies in shells that aren't named, such as most elements' outer s, or in no orbital, as between the atoms. Most metals' empty p shells aren't projected on, so their neighbours' counts and shares take in part of that weight.", "These states are calculated without spin–orbit coupling, which would split Sn 5p.", "The remaining notes are on the crystal's structure and ground state.", "In our tests on five chlorides and bromides, the gap in r²SCAN with a U was up to 1.5 eV too narrow. We have tested no fluoride, whose gap may be several eV too narrow.", "r²SCAN+U can choose the wrong magnetic order, or give one to a crystal that really has none."], "caution": "The crystal's structure or ground state is in some doubt; see the notes after the results.", "structure": {"cell": {"a": 5.295, "b": 5.508, "c": 5.358, "alpha": 113.29, "beta": 90.14, "gamma": 112.15}, "sites": [["Li", "1a", 0, 0, 0], ["Li", "1a", 0.5379, 0.0152, 0.5027], ["Cr", "1a", 0.8305, 0.5947, 0.3717], ["Sn", "1a", 0.2965, 0.5758, 0.8244], ["F", "1a", 0.0192, 0.3761, 0.1204], ["F", "1a", 0.2306, -0.1118, 0.6948], ["F", "1a", 0.2927, 0.9248, 0.1793], ["F", "1a", 0.702, 0.8449, 0.6695], ["F", "1a", 0.7326, 0.779, 0.1562], ["F", "1a", 0.819, 0.3851, 0.6032]], "relaxed_in": "r²SCAN+U (U = 1 eV on Cr)", "starting_structure": "a calculated one from the Alexandria database"}, "values": {"filled_shells": {"Cr 3d": {"electrons_per_atom": 4.3, "centre_eV": -1.25, "lower_mark_eV": -5.9, "upper_mark_eV": 0.0}, "Sn 5s": {"electrons_per_atom": 1.7, "centre_eV": -4.53, "lower_mark_eV": -8.2, "upper_mark_eV": -1.7}, "Sn 5p": {"electrons_per_atom": 0.8, "centre_eV": -5.02, "lower_mark_eV": -6.7, "upper_mark_eV": -1.7}, "F 2p": {"electrons_per_atom": 5.7, "centre_eV": -5.31, "lower_mark_eV": -6.6, "upper_mark_eV": -4.1}}, "shares_within_0.3_eV_of_the_valence_band_top_percent": {"Cr 3d": 80, "F 2p": 10, "Sn 5p": 1, "Sn 5s": 1, "the rest": 8}, "shares_within_0.3_eV_of_the_conduction_band_bottom_percent": {"Cr 3d": 71, "F 2p": 12, "Sn 5p": 8, "the rest": 9}, "shares_of_the_highest_filled_state_percent": {"Cr 3d": 78, "F 2p": 11, "Sn 5s": 1, "Sn 5p": 1, "the rest": 9}, "shares_of_the_lowest_empty_state_percent": {"Cr 3d": 54, "Sn 5p": 21, "F 2p": 9, "the rest": 16}}, "ground_state": {"method": "r²SCAN+U", "program": "our DFT code", "energy_above_hull_meV_per_atom": 119, "magnetic_order": "antiferromagnetic"}, "notes_on_the_results": {"notes": ["The remaining notes are on the crystal's structure and ground state.", "The crystal's relaxation moved far from the starting structure.", "The electrons with a U may settle in several states, and this is the lowest that a search found in this cell."]}, "run_times": {"this_property": ["Our DFT code, r²SCAN+U single point with density of states (20 atoms, 75 k-points, 726-point k-mesh for the density of states, spin-polarised): 2.2 min on 16 vCPUs (Intel Xeon)."]}}